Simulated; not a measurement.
{"formula": "Ga2O3", "space_group": "Pbcn", "property": "point defect", "of": {"defect": "interstitial O"}, "method": {"name": "HSE06 supercell at one k-point, with the atoms held where r²SCAN left them after a search in PBEsol, and corrected for its size", "program": "VASP 6.6.1, with our DFT code for the band gap and the permittivities, and pydefect 0.10.1 for the correction"}, "notes": ["Charges from +2 to −2 were calculated, in a supercell of 80 atoms whose images lie 10.0 Å apart. There, at one mean-value k-point, away from Γ, VASP relaxed 21 defect structures with PBEsol, and then, with r²SCAN, the best at each charge that the defect held. A relaxation stops, often at its first step in the second functional, once it is predicted to gain under 4 meV more in the first or 8 meV in the second, and that gain is counted. One that runs out of steps may have up to 50 meV left. The size correction (after Kumagai and Oba) uses a static permittivity of 13.2 to 19.3 by axis.", "VASP then ran HSE06 on six of the defect's structures and on the perfect cell, with the atoms held. Those are the states that were stable in r²SCAN or might become so, and the hybrid hasn't tested any other charge. The valence-band top is the perfect cell's highest level, moved by r²SCAN's step from its k-point to the true top, and the gap of 4.3 eV is HSE06's by our DFT code.", "Only its likeliest places were calculated, so a lower one may have been missed. Only the nearest neighbours are listed, so longer bonds may be left out.", "The remaining notes are on the crystal's structure and ground state.", "The gap in r²SCAN is typically 20 to 30% too narrow, by our tests."], "caution": "Some of these results are doubtful; see the notes after them.", "structure": {"cell": {"a": 7.351, "b": 4.996, "c": 5.11}, "sites": [["Ga", "8d", 0.1138, 0.2473, 0.0286], ["O", "4c", 0, 0.9525, 0.25], ["O", "8d", 0.1538, 0.3925, 0.3971]], "relaxed_in": "r²SCAN", "starting_structure": "a calculated one from the Materials Cloud three-dimensional crystals database, as copied in the data set Massive Atomic Diversity"}, "values": {"host_band_gap_eV": 4.3, "stable_charges": [2, 0, -2], "transition_levels": [{"charges": "+2/0", "above_valence_band_eV": 1.21, "below_conduction_band_eV": 3.09}, {"charges": "0/-2", "above_valence_band_eV": 3.44, "below_conduction_band_eV": 0.86}]}, "ground_state": {"method": "r²SCAN", "program": "our DFT code", "energy_above_hull_meV_per_atom": 77, "magnetic_order": "none"}, "notes_on_the_results": {"notes": ["As the Fermi level rises through the gap, the defect's charge goes from +2 to 0, then −2. (+2/0) lies 1.21 eV above the valence-band top and 3.09 eV below the conduction-band bottom. It takes more than one electron at once (negative U), and there the charge +1 lies 0.16 eV higher. (0/−2) lies 3.44 eV above the valence-band top and 0.86 eV below the conduction-band bottom. It takes more than one electron at once (negative U), and there the charge −1 lies 0.51 eV higher.", "Counting from the valence-band top, the study from r²SCAN's energies, in the same gap, has (+2/+1) at 1.08 eV; (+1/0) at 1.24 eV; (0/−2) at 3.43 eV.", "At a charge of −2, it has 4 Ga at 1.93 to 2.02 Å and 3 O at 2.20 to 2.32 Å, and one O atom has moved 1.1 Å away from it. At a charge of 0, it has 1 O at 1.47 Å. At a charge of +2, it has 2 O at 1.46 Å.", "At a charge of +1, HSE06 leaves a force of 2.0 eV/Å, net of any in the perfect cell, on an atom of a localised state that misses being stable by 0.16 eV, so that state might gain up to some tenths of an eV by relaxing.", "HSE06 often makes so wide a gap too narrow, by a few tenths of an eV or, in the widest, by over 2 eV, so levels may lie further from one edge or both than is given, and one just inside the true gap may be missed.", "The remaining notes are on the crystal's structure and ground state.", "The crystal lies 77 meV per atom above another structure of this formula, a measured one (COD 2004987) in space group C2/m."], "on_the_method": {"known_error": "This sort of defect wasn't checked systematically, but donors' levels deeper than 0.1 eV were 0.3 eV from measured ones on average, and anion vacancies' 0.5 eV."}}, "run_times": {"this_property": ["Our DFT code, r²SCAN single point (20 atoms, 75 k-points): 8 s on 4 vCPUs (AMD EPYC).", "Our DFT code, HSE06 single point with band energies (20 atoms, 36 k-points, bands at 4 k-points): 67 s on 16 vCPUs (AMD EPYC).", "Our DFT code, r²SCAN single point with band energies (20 atoms, 96 k-points, bands at 4 k-points): 11 s on 4 vCPUs (AMD EPYC).", "Our DFT code, r²SCAN DFPT Γ-point phonons, permittivity and Born charges with their ground state (20 atoms, 75 k-points, further k-points of its own for the field's response): 37 s on 16 vCPUs (AMD EPYC).", "pydefect, finite-size charge corrections, 32 runs: 2 to 3 s each on 4 vCPUs (AMD EPYC), summing to 76 s.", "Its runs, timed or not, include those on the perfect crystal, and the semilocal search for the defect's structures."]}}